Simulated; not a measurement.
{"formula": "Rb2Li2TeSe", "space_group": "P4mm", "property": "spin–orbit splittings at the band edges", "method": {"name": "r²SCAN with spin–orbit coupling", "program": "dft", "known_error": "In our tests on 11 semiconductors with no atom heavier than tellurium, r²SCAN's split-off energies were typically 5% under the measured ones (in Carrier and Wei, arXiv:cond-mat/0403409), while its gaps are usually too narrow, and its spin splittings have had only one test against measurement (Sakano et al., arXiv:1205.3005)."}, "notes": ["The bands, and so the gap, were made self-consistent with spin–orbit coupling, with no atom moved.", "The remaining notes are on the crystal's structure and ground state.", "The gap in r²SCAN+rVV10 is typically 20 to 30% too narrow, by our tests.", "With spin–orbit coupling a gap in r²SCAN+rVV10 is usually too narrow, so it needn't be nearer the real one than the gap without."], "structure": {"cell": {"a": 4.744, "c": 7.699}, "sites": [["Rb", "1a", 0, 0, 0], ["Rb", "1b", 0.5, 0.5, 0.3171], ["Li", "2c", 0.5, 0, 0.6803], ["Te", "1a", 0, 0, 0.4817], ["Se", "1b", 0.5, 0.5, 0.8533]], "relaxed_in": "r²SCAN+rVV10", "starting_structure": "a calculated one from the Open Quantum Materials Database"}, "values": {"r²SCAN_gap_without_the_coupling_eV": 2.87, "r²SCAN_gap_with_the_coupling_eV": 2.67, "valence_top_at": "Z", "conduction_bottom_at": "Γ", "valence_spin_splitting_meV": 0, "valence_spin_splitting_coefficient_α_eV_Å": "under 0.05", "conduction_spin_splitting_meV": 0, "conduction_spin_splitting_coefficient_α_eV_Å": "under 0.05"}, "ground_state": {"method": "r²SCAN+rVV10", "program": "dft", "energy_above_hull_meV_per_atom": 15, "magnetic_order": "none"}, "notes_on_the_results": {"notes": ["Without the coupling, neither edge is a threefold level that lies clear of the other bands, so no split-off energy is given.", "Spins at the valence edge: the band's two branches lie within 1 meV of each other. Near Z they have no splitting that is linear in k, or one with a coefficient under 0.05 eV Å.", "Spins at the conduction edge: the band's two branches lie within 1 meV of each other. Near Γ they have no splitting that is linear in k, or one with a coefficient under 0.05 eV Å. The fit gives about 0.014, which is too small to be resolved here."]}, "run_times": {"this_property": ["r²SCAN single point, 2 runs (6 atoms): 7 s (75 k-points) and 13 s (216 k-points) on 4 vCPUs (Intel Xeon).", "r²SCAN single point with band energies, 2 runs (6 atoms, 75 k-points): 7 s (bands at 11 k-points) and 12 s (bands at 59 k-points) on 4 vCPUs (Intel Xeon).", "r²SCAN+SOC single point with band energies (6 atoms, 75 k-points, with a search for the band edges over many further k-points): 9 s on 16 vCPUs (AMD EPYC).", "Together these used 5.0 vCPU-minutes."]}}